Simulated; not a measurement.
{"material": "A free film of monoclinic (P2₁/c) HfO2 with (001) faces, 6 layers of cations thick, in a 2×1 cell, at its crystal's own lattice, bare, doped with 1 × (1 Nb for Hf and 1 N for O) in the cell", "series": ["A free film of HfO2, 6 layers of cations thick, with 4 in each, at its crystal's own lattice, doped with 1 × (1 Nb for Hf and 1 N for O) in the cell. What changes is the phase and its face.", "A free film of monoclinic (P2₁/c) HfO2 with (001) faces, 6 layers of cations thick, in a 2×1 cell, at its crystal's own lattice, bare, doped with 1 × (a dopant's neutral group) in the cell. What changes is the dopant.", "A free film of a compound in the phase monoclinic (P2₁/c) with (001) faces, 6 layers of cations thick, in a 2×1 cell, at its crystal's own lattice, bare, doped with 1 × (1 Nb for the host's cation and 1 N for O) in the cell. What changes is the compound."], "method": "Plane-wave PAW DFT in VASP 6.6.1, with static nuclei and a 600 eV cutoff, on a neutral periodic film of Hf23NbO47N with 14 Å of vacuum and a dipole correction. It was cut from the crystal's r²SCAN+rVV10 structure (indexed on a cell of 5.087, 5.183 and 5.249 Å at 90.0°, 99.3° and 90.0°), with a face of 10.174 × 5.183 Å at 90.0°. Energies are on a 1×2 k-mesh that is shifted off Γ. Levels are on a 1×2 one with Γ, which can miss a band's edge, and so are HSE06's energies, as differences from r²SCAN+rVV10's. One-shot HSE06 is HSE06's energy and levels on r²SCAN+rVV10's orbitals, without self-consistency. There is no vibrational energy, substrate or electrode. The cell has 24 cation sites, 4 in each layer, so the dopants aren't dilute. At each depth the learned potential PET-MAD, with an electrostatic term of ours, searched their sites and surroundings, from the undoped film's r²SCAN+rVV10 structure. The dopants stay in the named layers of cations, or for an anion beside them, and anything that only balances their charge may lie about a layer further. The middle is only 2 layers under a face's, so it isn't the bulk. It is both central layers, which dopants may share, so the sign of the vacuum's step there can depend on which the search took. r²SCAN+rVV10 relaxed the lowest few, with every atom free and steps from PET-MAD, and the other functionals' values are single points on the lowest that keeps the phase, or failing that the lowest. For the solution energy the undoped film takes up 1 cation of monoclinic NbON and gives off 1 cation of monoclinic HfO2. By our own mark, a doped film keeps its phase if the bonds of the half of its cations that lie furthest from the dopants are, as vectors, within 0.16 Å of the undoped film's on average.", "known_errors": ["r²SCAN+rVV10's segregation energies, against 4 estimated from annealed surfaces (Y in ZrO2 and Al2O3, Ca in MgO and Mg in Al2O3): 143% off on average (our mark is 50%), and 3 are too large in size; 4 of 4 have the right sign. This missed our marks. Their trends across dopants, and the solution energies, are unchecked.", "The crystals' ionisation energies in HSE06, one-shot or self-consistent, against 9 from photoemission on oxides and GaN: 7% off on average (our mark is 10%), and 3 are too large in size; the changes between them are 71% off (mark 50%), and 24 of 27 go the right way. This missed our marks.", "A search with twice the effort, from another seed, found a lower form, by over 0.05 eV a cell, in 3 of 35 of the dopants' depths that keep their phase. The largest gain was 1.05 eV a cell, or 70% of their mean solution energy.", "In PBEsol, Quantum ESPRESSO's energies for each area differ from VASP's by 1.1% on average, in 82 of our bare films.", "On average over the 348 of our bare HfO2 films that had both, one-shot HSE06 differs from self-consistent HSE06 by 0.3% in the energy for each area, +0.05 eV (+0.6%) in the ionisation energy and +0.13 eV (+2.5%) in the gap.", "Another code, our DFT code, with its own PAW files, puts the polar, antipolar and tetragonal crystals' r²SCAN+rVV10 energies over the monoclinic's within 2.1 meV per cation of VASP's, and within 3.5%.", "A dopant's own empty level may be further off. One-shot gaps are wider than self-consistent ones by 10% in TiO2, 32% in CeO2, and within 5% of them in our other compounds that had both.", "A doped film often has several nearly tied forms, and which is lowest can change the vacuum's step by 1 eV, or as much as its whole size."], "thickness_at_the_crystal's_density_nm": 1.55, "segregation_energy_eV_per_Nb": {"about": "The film's energy with the dopants there, over that with them in its middle.", "in the top layer": {"r²SCAN+rVV10": -0.752, "r²SCAN": -0.751, "PBEsol": -0.828, "LDA": -0.885, "one-shot HSE06": -0.861, "methods_agree_on_the_sign": "yes"}, "in the second layer": {"r²SCAN+rVV10": -0.097, "r²SCAN": -0.104, "PBEsol": -0.086, "LDA": -0.077, "one-shot HSE06": -0.113, "methods_agree_on_the_sign": "yes"}}, "about_the_edges": "Against the vacuum beside each face. The film's own edges are its last filled and first empty levels, wherever in the film they lie.", "the_undoped_film's_own_edges_eV": {"r²SCAN+rVV10": {"top": {"ionisation_energy": 7.4, "electron_affinity": 3.22}, "bottom": {"ionisation_energy": 7.4, "electron_affinity": 3.22}, "gap": 4.18}, "one-shot HSE06": {"top": {"ionisation_energy": 8.17, "electron_affinity": 2.78}, "bottom": {"ionisation_energy": 8.17, "electron_affinity": 2.78}, "gap": 5.39}}, "about_the_sites": "Coordinations are Hoppe's effective ones, with their weighted bond lengths, and charges are Bader's.", "with_the_dopants": {"in the top layer": {"search": "PET-MAD relaxed 575 starts, of which 0 left the phase, and r²SCAN+rVV10 relaxed 3. Of PET-MAD's starts, 3 came from the forms that like dopants or hosts take. The others ended +0.03 and +0.05 eV from this one.", "r²SCAN+rVV10_change_in_the_bonds_far_from_them_A": 0.02, "that_change_in_each_layer_from_the_top_A": [0.47, 0.16, 0.07, 0.03, 0.01, 0.01], "solution_energy_eV_per_Nb": {"r²SCAN+rVV10": -0.188, "r²SCAN": -0.201, "PBEsol": -0.256, "LDA": -0.272, "one-shot HSE06": -0.276, "methods_agree_on_the_sign": "yes"}, "change_from_the_undoped_film_in_the_top's_vacuum_over_the_bottom's_eV": {"r²SCAN+rVV10": 0.0, "r²SCAN": 0.0, "PBEsol": -0.02, "LDA": -0.01}, "the_film's_own_edges_eV": {"r²SCAN+rVV10": {"top": {"ionisation_energy": 7.35, "electron_affinity": 3.59}, "bottom": {"ionisation_energy": 7.35, "electron_affinity": 3.59}, "gap": 3.76}, "one-shot HSE06": {"top": {"ionisation_energy": 7.95, "electron_affinity": 3.13}, "bottom": {"ionisation_energy": 7.95, "electron_affinity": 3.13}, "gap": 4.82}}, "r²SCAN+rVV10_sites": [{"what": "Nb", "depth_under_the_top_layer_A": 0.01, "coordination": 4.1, "bond_A": 1.909, "bader_charge_e": 2.63}, {"what": "N", "depth_under_the_top_layer_A": 1.21, "distances_to_those_before_A": [1.9], "as": "1 N on 4 cations at 2.12 Å, -1.59 e"}]}, "in the second layer": {"search": "PET-MAD relaxed 575 starts, of which 0 left the phase, and r²SCAN+rVV10 relaxed 3. Of PET-MAD's starts, 3 came from the forms that like dopants or hosts take. The others ended +0.10 and +0.13 eV from this one.", "r²SCAN+rVV10_change_in_the_bonds_far_from_them_A": 0.01, "that_change_in_each_layer_from_the_top_A": [0.05, 0.09, 0.04, 0.01, 0.01, 0.0], "solution_energy_eV_per_Nb": {"r²SCAN+rVV10": 0.467, "r²SCAN": 0.445, "PBEsol": 0.486, "LDA": 0.535, "one-shot HSE06": 0.472, "methods_agree_on_the_sign": "yes"}, "the_film's_own_edges_eV": {"r²SCAN+rVV10": {"top": {"ionisation_energy": 7.25, "electron_affinity": 3.84}, "bottom": {"ionisation_energy": 7.4, "electron_affinity": 3.99}, "gap": 3.41}, "one-shot HSE06": {"top": {"ionisation_energy": 8.02, "electron_affinity": 3.33}, "bottom": {"ionisation_energy": 8.17, "electron_affinity": 3.49}, "gap": 4.68}}, "r²SCAN+rVV10_sites": [{"what": "Nb", "depth_under_the_top_layer_A": 2.54, "coordination": 5.2, "bond_A": 2.005, "bader_charge_e": 2.73}, {"what": "N", "depth_under_the_top_layer_A": 3.72, "distances_to_those_before_A": [1.92], "as": "1 N on 4 cations at 2.18 Å, -1.58 e"}]}, "in the middle": {"search": "PET-MAD relaxed 576 starts, of which 2 left the phase, and r²SCAN+rVV10 relaxed 3. Of PET-MAD's starts, 4 came from the forms that like dopants or hosts take. The others ended +0.01 and +0.03 eV from this one.", "r²SCAN+rVV10_change_in_the_bonds_far_from_them_A": 0.01, "that_change_in_each_layer_from_the_top_A": [0.01, 0.03, 0.07, 0.04, 0.01, 0.0], "solution_energy_eV_per_Nb": {"r²SCAN+rVV10": 0.564, "r²SCAN": 0.55, "PBEsol": 0.572, "LDA": 0.613, "one-shot HSE06": 0.585, "methods_agree_on_the_sign": "yes"}, "change_from_the_undoped_film_in_the_top's_vacuum_over_the_bottom's_eV": {"PBEsol": -0.12, "LDA": -0.12}, "the_film's_own_edges_eV": {"r²SCAN+rVV10": {"top": {"ionisation_energy": 7.26, "electron_affinity": 3.96}, "bottom": {"ionisation_energy": 7.4, "electron_affinity": 4.1}, "gap": 3.3}, "one-shot HSE06": {"top": {"ionisation_energy": 8.03, "electron_affinity": 3.46}, "bottom": {"ionisation_energy": 8.17, "electron_affinity": 3.6}, "gap": 4.57}}, "r²SCAN+rVV10_sites": [{"what": "Nb", "depth_under_the_top_layer_A": 5.13, "coordination": 5.7, "bond_A": 2.034, "bader_charge_e": 2.74}, {"what": "N", "depth_under_the_top_layer_A": 6.36, "distances_to_those_before_A": [1.93], "as": "1 N on 4 cations at 2.17 Å, -1.58 e"}]}}, "r²SCAN+rVV10_structure_with_the_dopants_in_the_top_layer": {"cell_A": [[10.174, 0.0, 0.0], [0.0, 5.183, 0.0], [0.0, 0.0, 29.3]], "fractional_positions": {"O": "0.1820 0.1008 0.7604; 0.6743 0.7036 0.7580; 0.9222 0.1684 0.7530; 0.4643 0.1973 0.7408; 0.9275 0.6578 0.7054; 0.4141 0.7037 0.7047; 0.7194 0.2319 0.6860; 0.1898 0.7732 0.6739; 0.6931 0.7475 0.6688; 0.9800 0.2437 0.6596; 0.5047 0.3476 0.6482; 0.4513 0.8459 0.6155; 0.9639 0.7882 0.6129; 0.7751 0.2526 0.5938; 0.2750 0.2606 0.5899; 0.2271 0.7461 0.5832; 0.7292 0.7415 0.5829; 0.0387 0.1917 0.5653; 0.5513 0.1666 0.5601; 0.4963 0.6671 0.5262; 0.0017 0.6848 0.5236; 0.8174 0.2400 0.5039; 0.3170 0.2412 0.5024; 0.2702 0.7539 0.4939; 0.7707 0.7533 0.4938; 0.0856 0.3132 0.4740; 0.5907 0.3289 0.4720; 0.5395 0.8271 0.4363; 0.0430 0.8151 0.4344; 0.8581 0.2576 0.4148; 0.3576 0.2589 0.4145; 0.8126 0.7456 0.4034; 0.3128 0.7458 0.4033; 0.1275 0.1828 0.3846; 0.6296 0.1775 0.3841; 0.5828 0.6753 0.3452; 0.0845 0.6797 0.3440; 0.3916 0.2317 0.3272; 0.8919 0.2324 0.3272; 0.8565 0.7462 0.3100; 0.3563 0.7460 0.3099; 0.6590 0.2976 0.2963; 0.1585 0.2961 0.2963; 0.6265 0.8037 0.2516; 0.1270 0.8027 0.2509; 0.4002 0.2911 0.2397; 0.9002 0.2910 0.2396", "Hf": "0.7970 0.9254 0.7253; 0.0551 0.3593 0.7194; 0.5733 0.4832 0.7142; 0.8425 0.5285 0.6399; 0.3328 0.5504 0.6394; 0.6183 0.0481 0.6258; 0.1264 0.0350 0.6253; 0.8811 0.9524 0.5511; 0.3823 0.9606 0.5502; 0.6648 0.4582 0.5362; 0.1634 0.4556 0.5359; 0.4239 0.5405 0.4612; 0.9239 0.5409 0.4611; 0.7067 0.0431 0.4473; 0.2065 0.0409 0.4468; 0.4678 0.9554 0.3713; 0.9677 0.9540 0.3710; 0.7473 0.4555 0.3581; 0.2471 0.4563 0.3579; 0.5112 0.5327 0.2791; 0.0117 0.5332 0.2788; 0.7800 0.0453 0.2707; 0.2799 0.0445 0.2706", "Nb": "0.3106 0.0285 0.7192", "N": "0.2299 0.2636 0.6781"}}, "run_times": ["a crystal's r²SCAN+rVV10 relaxation in VASP, with steps from PET-MAD (12 atoms): 473 s on 16 vCPUs (AMD EPYC).", "a search of the faces with the learned potential PET-MAD, 4 runs (36 to 72 atoms): 132 to 349 s each on 16 vCPUs (AMD EPYC, Intel Xeon).", "a film's r²SCAN+rVV10 relaxation in VASP, with steps from PET-MAD, 13 runs (36 to 72 atoms): 607 to 1,335 s each on 16 vCPUs (AMD EPYC, Intel Xeon).", "a search of the dopants' sites with the learned potential PET-MAD, 12 runs (72 atoms): 132 to 313 s each on 32 vCPUs (AMD EPYC, Intel Xeon).", "a search of the dopants' sites with the learned potential PET-MAD, 8 runs (72 atoms): 16 to 52 s each on 8 vCPUs (AMD EPYC, Intel Xeon).", "a film's single points in VASP, in r²SCAN+rVV10, r²SCAN, PBEsol and the LDA, with Bader's charges by critic2, 4 runs (72 atoms): 1,373 to 4,288 s each on 16 vCPUs (AMD EPYC, Intel Xeon).", "a film's one-shot HSE06 single point in VASP, after one in r²SCAN+rVV10, 4 runs (72 atoms): 907 to 1,109 s each on 16 vCPUs (AMD EPYC, Intel Xeon).", "a crystal's single points in VASP, in r²SCAN+rVV10, r²SCAN, PBEsol and the LDA, with Bader's charges by critic2, 2 runs (12 to 24 atoms): 319 to 471 s each on 8 vCPUs (AMD EPYC).", "a crystal's one-shot HSE06 single point in VASP, after one in r²SCAN+rVV10 (24 atoms): 163 s on 16 vCPUs (AMD EPYC).", "a crystal's r²SCAN+rVV10 relaxation in VASP, with steps from PET-MAD (12 atoms): 574 s on 8 vCPUs (AMD EPYC).", "a crystal's one-shot HSE06 single point in VASP, after one in r²SCAN+rVV10, 2 runs (12 atoms): 135 to 162 s each on 8 vCPUs (AMD EPYC).", "a crystal's single points in VASP, in r²SCAN+rVV10, r²SCAN, PBEsol and the LDA, with Bader's charges by critic2 (12 atoms): 176 s on 16 vCPUs (AMD EPYC)."]}